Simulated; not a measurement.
{"material": "amorphous SiO₂/largely crystalline HfO₂ with an oxide layer of 75% Ti and 25% Eu", "family": "dipole layers between amorphous silica and largely crystalline hafnia", "design": {"dopant": "Eu", "codopant": "Ti", "share": 75}, "added_cations_1e14_per_cm2": {"Eu": 1.81, "Ti": 5.44}, "method": "Learned potentials made this structure. NEP89 quenched the two films, and PET-MAD relaxed them, and then, with every mass set to 25 u, melted the middle of the stack at 5000 K, held it at 3200 K for 4.5 ps, cooled it to 1400 K in 9 ps and then to 100 K, and relaxed it. r²SCAN in VASP at 420 eV (PAW, Γ point, dipole correction) then relaxed it for up to 12 steps, towards 0.12 eV/Å. Atoms tagged 0 stayed where the potentials put them, and those tagged 2 moved as one body. A threshold shift is the vacuum step of a blank, which is the same stack with a layer of HfO₂, less this stack's. The learned potential is poor for open 4f shells, so it melted Y in place of Eu, and only the DFT relaxation tells the two apart. There Eu is trivalent, with its 4f electrons held in the core, so their levels are left out of the gap. Our DFT code has no PAW file of Eu, Gd or Yb with 4f in the core, so VASP calculated these cells. The undoped ones are our DFT code's.", "check_against_measurements": "This method missed its check: for six elements, differences between mean shifts were 0.32 V off, where 0.25 was allowed and predicting no change gives 0.44. That supports a large change's direction, and not its size. The other quantities are unchecked. No measured shift was compared for Eu. Measured with Ti alone, in other stacks: about +0.25 V for 1 nm of its oxide (Maeng et al., Applied Physics Letters 96, 082905, 2010).", "limits": "There is no silicon channel, gate metal or fixed charge, and the layer was put at the interface by hand. The potentials have no explicit long-range electrostatics. PET-MAD's energies favour large dipoles more than r²SCAN's do, so it probably exaggerates differences between layers. The slab's free faces can set its gap. The melt's height is fixed by an assumed volume for each oxide, which the added thickness mostly repeats.", "note": "This is one small glass. Its step scatters from glass to glass by 0.6 to 1.2 V, depending on the layer, so only the mean of many is a prediction. A state's shares are of its weight inside VASP's PAW spheres, and another division would give other shares.", "zero_of_the_shifts": "The blank only adds HfO₂ to HfO₂, which should shift nothing, yet its vacuum step lies 0.26 ± 0.05 V from that of the stack with no layer, for an unknown cause. So the zero of these shifts is unsure by about that much, and those from the blank were mostly more negative than the measured ones. This layer's mean shift is negative from the blank and positive from the stack with no layer, so the calculation doesn't show which way it moves a threshold.", "threshold_shift_of_all_cells_V": {"mean": -0.197, "standard_error": 0.057, "cells": 125, "mean_from_the_stack_with_no_layer": 0.061}, "r2SCAN": {"vacuum_step_hafnia_less_silica_eV": -0.295, "slab_gap_eV": 2.608, "highest_filled_state_shares": {"Si": 0.0, "O": 0.92, "Hf": 0.08, "Eu": 0.0, "Ti": 0.0}, "lowest_empty_state_shares": {"Si": 0.0, "O": 0.07, "Hf": 0.04, "Eu": 0.0, "Ti": 0.88}, "threshold_shift_V": -0.866, "largest_force_left_eV_per_angstrom": 0.109, "dopants": {"Eu": {"effective_coordination_number": 5.51, "oxygen_bond_angstrom": 2.297, "share_of_its_oxygens_on_Si": 0.09, "share_of_its_oxygens_on_Hf": 0.91}, "Ti": {"effective_coordination_number": 4.79, "oxygen_bond_angstrom": 1.915, "share_of_its_oxygens_on_Si": 0.12, "share_of_its_oxygens_on_Hf": 0.84}}, "Si_O_Si_bridges": 45, "oxygens_on_one_Si": 6, "O_O_bonds": 0}, "structure_from_the_learned_potentials": {"cell_angstrom": [10.5, 10.5, 29.0], "elements": "Si Si O O Si O Si O Si Si O O O O O O Si O O Si O O Si O O O O O Si O O O O Si O O Si Si O O Si O Si Si O O Si Si O O O O O O Si O O O O O O O Si O O Si O Si Si O O Si O O O O O O Hf O Hf O O O Hf O O O O O O O Hf O O Hf O O O Hf O Hf Hf Hf Hf O Hf O Hf Hf O Hf O O O O O Hf O O Hf Hf O O Hf Hf O O O O O O O O O Hf Hf O O O Hf O Hf Hf Eu O Ti O O Ti Eu O O O O O Ti Ti O O O O Ti Ti O O O", "tags": "01010000111000011101111001001111111001100001110001010110001110011110111022211112211121111122122211112122122121122121211221212111121112221121111211111111111111111111111", "positions_angstrom": [[4.026, 0.804, 5.987], [9.688, 1.509, 12.536], [7.85, 9.579, 5.141], [7.522, 6.79, 10.082], [6.425, 9.243, 5.899], [7.815, 1.216, 8.355], [9.622, 6.257, 5.816], [5.628, 2.714, 8.634], [2.271, 8.335, 12.952], [2.623, 2.662, 10.378], [1.563, 3.472, 11.324], [0.784, 2.546, 5.296], [5.471, 4.987, 5.348], [0.204, 5.222, 5.116], [9.85, 6.064, 7.435], [5.421, 7.902, 9.049], [6.532, 1.556, 9.348], [1.818, 10.167, 9.558], [6.724, 6.075, 7.408], [6.353, 6.556, 8.946], [10.281, 4.202, 9.392], [3.773, 3.73, 10.14], [0.045, 4.086, 10.983], [9.876, 7.841, 5.469], [8.093, 5.905, 5.307], [3.874, 9.323, 10.668], [2.8, 4.302, 5.236], [1.184, 4.244, 7.309], [7.304, 7.439, 11.594], [5.791, 0.108, 9.582], [1.315, 6.281, 9.295], [2.167, 2.109, 8.946], [8.174, 1.51, 13.168], [4.77, 4.05, 8.915], [5.573, 5.281, 9.528], [3.598, 0.368, 7.521], [8.024, 10.09, 8.265], [0.882, 6.854, 10.792], [3.749, 8.474, 13.546], [4.524, 2.376, 5.831], [1.084, 0.961, 5.6], [5.212, 10.276, 5.515], [9.383, 9.387, 5.711], [9.407, 9.247, 10.969], [0.013, 5.635, 11.492], [3.034, 1.362, 11.268], [1.238, 4.073, 5.697], [2.177, 0.593, 8.309], [4.113, 4.438, 7.488], [6.945, 6.461, 12.796], [6.049, 7.687, 5.5], [2.122, 7.184, 11.778], [2.629, 0.649, 5.119], [8.39, 9.518, 9.723], [6.675, 1.751, 12.391], [6.734, 9.429, 7.501], [9.28, 9.691, 7.316], [1.032, 0.646, 7.187], [6.984, 2.046, 10.816], [4.022, 2.446, 14.625], [1.882, 9.77, 12.242], [10.432, 10.447, 5.018], [4.257, 4.004, 5.931], [9.83, 0.21, 11.555], [0.095, 8.246, 10.516], [2.651, 10.293, 10.958], [6.45, 3.227, 15.973], [0.467, 5.274, 8.329], [5.36, 9.13, 10.133], [6.132, 8.573, 11.446], [9.428, 9.941, 15.32], [6.55, 6.152, 5.814], [5.357, 9.773, 23.17], [7.823, 8.354, 21.828], [2.807, 9.896, 23.283], [9.664, 2.947, 11.71], [6.263, 8.31, 17.715], [0.115, 1.253, 21.288], [4.74, 4.659, 19.308], [10.33, 9.924, 23.326], [9.659, 1.35, 22.973], [1.544, 2.564, 15.967], [0.082, 8.133, 21.316], [8.361, 4.843, 14.476], [9.426, 4.687, 22.84], [8.592, 8.347, 12.034], [0.775, 6.972, 16.511], [6.756, 6.206, 16.134], [6.192, 3.342, 18.828], [0.089, 4.785, 21.213], [2.918, 6.554, 23.211], [7.847, 4.502, 21.656], [5.002, 1.364, 19.151], [0.422, 3.013, 23.12], [8.292, 6.379, 23.301], [6.578, 9.958, 21.6], [9.234, 7.076, 15.06], [6.356, 1.168, 17.601], [5.272, 4.858, 21.252], [10.127, 5.247, 15.71], [5.387, 1.297, 21.364], [4.83, 8.394, 19.051], [4.062, 8.236, 22.722], [1.752, 3.009, 21.594], [5.299, 9.688, 14.029], [2.575, 8.263, 21.307], [1.463, 9.959, 21.677], [6.076, 10.101, 19.708], [4.114, 1.05, 22.974], [10.144, 1.039, 19.276], [9.072, 2.719, 15.754], [9.484, 8.029, 22.878], [0.232, 6.439, 23.182], [6.405, 6.238, 19.504], [2.652, 4.801, 21.367], [6.743, 8.528, 14.701], [5.64, 1.74, 23.982], [7.761, 2.76, 17.611], [3.786, 10.176, 18.786], [8.509, 2.959, 23.682], [6.788, 6.328, 21.784], [10.492, 1.143, 15.999], [7.898, 0.869, 22.252], [9.054, 2.875, 19.256], [4.181, 4.937, 22.876], [7.578, 6.675, 17.96], [8.958, 8.24, 17.545], [1.16, 3.148, 19.515], [3.743, 2.92, 19.691], [3.338, 3.014, 23.045], [0.995, 9.818, 19.613], [8.634, 4.84, 17.54], [0.284, 1.566, 13.731], [5.41, 6.766, 23.158], [2.592, 1.145, 21.453], [1.545, 6.463, 21.613], [10.078, 4.689, 19.165], [9.045, 6.519, 19.532], [5.87, 4.292, 23.662], [1.036, 1.266, 17.85], [2.268, 6.335, 17.818], [1.106, 6.548, 19.418], [10.02, 8.366, 19.285], [6.699, 2.807, 22.742], [7.504, 9.876, 16.651], [3.736, 1.783, 17.377], [7.453, 6.738, 14.602], [3.84, 6.556, 19.173], [6.342, 3.111, 13.18], [2.935, 9.985, 17.055], [2.027, 3.022, 13.941], [1.257, 9.835, 16.23], [3.196, 8.199, 17.358], [5.273, 8.156, 21.079], [5.69, 0.5, 12.543], [4.104, 10.295, 15.683], [0.069, 8.452, 15.465], [7.608, 3.231, 14.556], [0.76, 4.622, 17.477], [6.342, 0.66, 15.096], [1.067, 8.151, 14.008], [3.3, 4.56, 17.668], [5.019, 1.76, 15.872], [2.17, 2.941, 17.819], [8.959, 9.958, 19.747], [8.993, 0.955, 17.495], [0.916, 4.761, 14.408]]}, "structure_after_r2SCAN": {"cell_angstrom": [10.5, 10.5, 29.0], "elements": "Si Si O O Si O Si O Si Si O O O O O O Si O O Si O O Si O O O O O Si O O O O Si O O Si Si O O Si O Si Si O O Si Si O O O O O O Si O O O O O O O Si O O Si O Si Si O O Si O O O O O O Hf O Hf O O O Hf O O O O O O O Hf O O Hf O O O Hf O Hf Hf Hf Hf O Hf O Hf Hf O Hf O O O O O Hf O O Hf Hf O O Hf Hf O O O O O O O O O Hf Hf O O O Hf O Hf Hf Eu O Ti O O Ti Eu O O O O O Ti Ti O O O O Ti Ti O O O", "tags": "01010000111000011101111001001111111001100001110001010110001110011110111022211112211121111122122211112122122121122121211221212111121112221121111211111111111111111111111", "positions_angstrom": [[4.026, 0.804, 5.987], [9.606, 1.451, 12.51], [7.85, 9.579, 5.141], [7.532, 6.777, 10.048], [6.425, 9.243, 5.899], [7.815, 1.216, 8.355], [9.622, 6.257, 5.816], [5.628, 2.714, 8.634], [2.252, 8.249, 12.916], [2.604, 2.65, 10.38], [1.517, 3.459, 11.283], [0.784, 2.546, 5.296], [5.471, 4.987, 5.348], [0.204, 5.222, 5.116], [9.85, 6.064, 7.435], [5.415, 7.894, 9.028], [6.518, 1.544, 9.334], [1.796, 10.16, 9.548], [6.724, 6.075, 7.408], [6.346, 6.548, 8.938], [10.244, 4.198, 9.37], [3.771, 3.703, 10.152], [-0.004, 4.055, 10.964], [9.876, 7.841, 5.469], [8.093, 5.905, 5.307], [3.858, 9.318, 10.639], [2.8, 4.302, 5.236], [1.184, 4.244, 7.309], [7.285, 7.392, 11.567], [5.783, 0.092, 9.562], [1.327, 6.256, 9.29], [2.17, 2.108, 8.936], [8.089, 1.425, 13.12], [4.76, 4.042, 8.923], [5.555, 5.28, 9.522], [3.598, 0.368, 7.521], [8.024, 10.09, 8.265], [0.861, 6.814, 10.778], [3.731, 8.362, 13.499], [4.524, 2.376, 5.831], [1.084, 0.961, 5.6], [5.212, 10.276, 5.515], [9.383, 9.387, 5.711], [9.38, 9.202, 10.953], [-0.026, 5.605, 11.474], [2.974, 1.339, 11.273], [1.238, 4.073, 5.697], [2.177, 0.593, 8.309], [4.113, 4.438, 7.488], [6.905, 6.355, 12.71], [6.049, 7.687, 5.5], [2.13, 7.122, 11.722], [2.629, 0.649, 5.119], [8.367, 9.488, 9.711], [6.595, 1.675, 12.358], [6.734, 9.429, 7.501], [9.28, 9.691, 7.316], [1.032, 0.646, 7.187], [6.949, 2.026, 10.807], [3.916, 2.19, 14.583], [1.871, 9.706, 12.236], [10.432, 10.447, 5.018], [4.257, 4.004, 5.931], [9.805, 0.17, 11.518], [0.073, 8.205, 10.503], [2.624, 10.264, 10.954], [6.265, 3.046, 15.985], [0.467, 5.274, 8.329], [5.346, 9.116, 10.12], [6.108, 8.525, 11.429], [9.314, 9.751, 15.34], [6.55, 6.152, 5.814], [4.923, 9.507, 23.14], [7.389, 8.088, 21.798], [2.374, 9.63, 23.254], [9.635, 2.896, 11.693], [5.968, 8.016, 17.761], [-0.327, 0.974, 21.253], [4.43, 4.426, 19.272], [9.896, 9.658, 23.297], [9.225, 1.084, 22.944], [1.383, 2.372, 15.988], [-0.354, 7.885, 21.284], [8.214, 4.705, 14.476], [8.992, 4.421, 22.811], [8.562, 8.307, 12.021], [0.576, 6.834, 16.499], [6.589, 6.046, 16.065], [5.872, 3.082, 18.816], [-0.327, 4.524, 21.19], [2.485, 6.288, 23.181], [7.413, 4.236, 21.627], [4.71, 1.113, 19.102], [-0.011, 2.747, 23.09], [7.858, 6.114, 23.272], [6.145, 9.692, 21.571], [9.13, 6.933, 14.946], [6.118, 0.94, 17.602], [4.844, 4.569, 21.225], [9.925, 5.091, 15.72], [4.953, 1.032, 21.335], [4.482, 8.164, 19.018], [3.628, 7.97, 22.692], [1.318, 2.743, 21.565], [5.276, 9.574, 13.964], [2.141, 7.997, 21.278], [1.03, 9.694, 21.647], [5.736, 9.854, 19.663], [3.68, 0.784, 22.945], [9.833, 0.771, 19.217], [8.937, 2.592, 15.73], [9.05, 7.763, 22.849], [-0.202, 6.173, 23.153], [6.061, 5.903, 19.491], [2.218, 4.535, 21.337], [6.657, 8.383, 14.652], [5.206, 1.474, 23.952], [7.498, 2.555, 17.634], [3.469, 9.957, 18.768], [8.076, 2.693, 23.653], [6.354, 6.062, 21.754], [10.316, 0.99, 15.976], [7.464, 0.604, 22.223], [8.758, 2.629, 19.257], [3.748, 4.671, 22.846], [7.264, 6.399, 17.964], [8.673, 7.856, 17.501], [0.822, 2.919, 19.508], [3.361, 2.653, 19.52], [2.904, 2.748, 23.015], [0.619, 9.566, 19.599], [8.332, 4.586, 17.556], [0.159, 1.45, 13.736], [4.977, 6.5, 23.128], [2.158, 0.879, 21.423], [1.112, 6.198, 21.583], [9.764, 4.453, 19.146], [8.697, 6.265, 19.538], [5.436, 4.027, 23.632], [0.771, 1.049, 17.843], [1.992, 6.118, 17.82], [0.767, 6.311, 19.394], [9.696, 8.072, 19.24], [6.265, 2.541, 22.713], [7.312, 9.616, 16.717], [3.512, 1.472, 17.304], [7.336, 6.591, 14.549], [3.52, 6.313, 19.171], [6.235, 3.013, 13.168], [2.805, 9.801, 16.958], [1.93, 2.919, 13.969], [1.174, 9.723, 16.086], [2.962, 7.981, 17.361], [4.851, 7.921, 21.047], [5.624, 0.412, 12.482], [4.114, 10.035, 15.673], [-0.029, 8.282, 15.368], [7.463, 3.084, 14.585], [0.476, 4.455, 17.48], [6.281, 0.52, 15.046], [1.03, 7.994, 13.932], [3.027, 4.355, 17.623], [4.893, 1.527, 15.87], [1.95, 2.694, 17.885], [8.601, 9.693, 19.495], [8.762, 0.82, 17.412], [0.732, 4.655, 14.453]]}, "run_times": ["melt and quench of 2 cells with the learned potential PET-MAD, 64 runs (167 atoms): 2,162 to 5,588 s each on 4 vCPUs (AMD EPYC, Intel Xeon).", "r²SCAN relaxation in VASP, 128 runs (167 atoms): 905 to 18,581 s each on 16 vCPUs (AMD EPYC, Intel Xeon).", "HSE06 single point in VASP, 4 runs (167 atoms): 1,545 to 2,309 s each on 16 vCPUs (AMD EPYC)."]}